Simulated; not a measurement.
{"formula": "CuCdAlTe3", "space_group": "Cm", "property": "band gap", "method": {"name": "HSE06, without phonons or spin–orbit coupling, but for the values that name the coupling", "program": "dft", "known_error": "In our tests on 80 compounds of Cu or Ag, HSE06 missed the measured gap by 0.35 eV on average, and was usually too narrow."}, "notes": ["The change that spin–orbit coupling makes to the gap is from HSE06 made self-consistent with it."], "structure": {"cell": {"a": 14.452, "b": 4.341, "c": 6.212, "beta": 115.34}, "sites": [["Cu", "2a", 0, 0, 0], ["Cd", "2a", 0.3327, 0, 0.3168], ["Al", "2a", 0.6598, 0, 0.6341], ["Te", "2a", 0.1513, 0, 0.8802], ["Te", "2a", 0.5046, 0, 0.2199], ["Te", "2a", 0.8348, 0, 0.606]], "relaxed_in": "r²SCAN+rVV10", "starting_structure": "a calculated one, made by putting other elements into a structure from the Materials Project or the Crystallography Open Database and relaxing it with the learned potential PET-OMat"}, "values": {"band_gap_eV": 1.52, "gap_type": "direct", "valence_top_at": "Γ", "conduction_bottom_at": "Γ", "least_direct_gap_eV": 1.52, "band_gap_with_spin_orbit_eV": 1.36, "least_direct_gap_with_spin_orbit_eV": 1.36}, "ground_state": {"method": "r²SCAN+rVV10", "program": "dft", "energy_above_hull_meV_per_atom": 16, "band_gap_eV": 0.99, "band_gap_with_spin_orbit_eV": 0.89, "magnetic_order": "none"}, "run_times": {"this_property": ["HSE06 single point with band energies (6 atoms, 72 k-points, bands at 2 k-points): 75 s on 16 vCPUs (Intel Xeon).", "HSE06 single point (6 atoms, 36 k-points): 85 s on 16 vCPUs (AMD EPYC).", "HSE06+SOC single point (6 atoms, 36 k-points): 3.2 min on 16 vCPUs (Intel Xeon).", "Together these used 94 vCPU-minutes."]}}